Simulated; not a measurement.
{"formula": "Sc6GeSe2S3", "space_group": "C2/m", "property": "Bader charges", "method": {"name": "r²SCAN, with Bader's analysis of the density", "program": "our DFT code", "known_error": "In our tests on over 100 crystals, our DFT code's and VASP's mean charges of an element differed by 0.01 e in the median, and by about 0.3 e at most, in perchlorates, where our DFT code's match a calculation with all the electrons."}, "notes": ["A Bader charge is not an oxidation state: in a salt it's usually smaller, and in an alloy it also counts how the atoms share the space.", "Our own script averages the atoms' charges, and gives any maximum of the density on a bond between two like atoms of a non-metal or metalloid to those atoms.", "Electrons between the atoms, as in an electride, count as an atom's unless the density has a maximum there."], "values": {"mean_charges_e": {"Sc": 1.62, "Ge": -1.94, "Se": -1.45, "S": -1.62}, "mean_basin_volumes_Å3": {"Sc": 11.1, "Ge": 29.2, "Se": 28.5, "S": 25.6}}, "structure": {"cell": {"a": 6.552, "b": 11.351, "c": 6.547, "beta": 109.47}, "sites": [["Sc", "4i", 0.2336, 0, 0.7381], ["Sc", "8j", 0.2475, 0.1602, 0.2627], ["Ge", "2a", 0, 0, 0], ["Se", "4g", 0, 0.3334, 0], ["S", "2d", 0, 0.5, 0.5], ["S", "4h", 0, 0.1701, 0.5]], "relaxed_in": "r²SCAN", "starting_structure": "a calculated one from the Alexandria database"}, "ground_state": {"method": "r²SCAN", "program": "our DFT code", "energy_above_hull_meV_per_atom": 22, "magnetic_order": "none"}, "run_times": {"this_property": ["Our DFT code, r²SCAN single point with Bader charges (12 atoms, 448 k-points): 20 s on 16 vCPUs (AMD EPYC)."]}}